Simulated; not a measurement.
{"formula": "Hf2MoCo", "space_group": "P4/mmm", "property": "electric field gradients and quadrupole couplings", "method": {"name": "r²SCAN", "program": "dft", "known_error": "In our tests on 74 crystals, none a known magnet or with a U, 83 quadrupole couplings lay typically 10% from the measured ones, but small ones can be far off, and in four salts with nearly degenerate d orbitals Fe's Mössbauer splittings were mostly 1.6 to 3 times too large."}, "notes": ["The gradients are for atoms at rest. Vzz is the tensor's principal value of largest size. A coupling is the size of eQVzz/h, for the isotope's tabulated quadrupole moment Q (Stone, IAEA, INDC(NDS)-0833, 2021).", "Spin–orbit coupling is left out, which can move the gradients at and beside Hf. In our tests it moved some heavy elements' by next to nothing, and Bi's in Bi₂Se₃ by over half.", "The gradients are those of the magnetic state, whose order, uneven filling of the orbitals or slight distortion can give a site a gradient or an asymmetry that the structure's symmetry forbids. Where it makes a site's atoms differ, the largest is given. An NQR line leaves out the hyperfine field of that order, which would split it.", "The remaining notes are on the crystal's structure and ground state.", "r²SCAN puts the magnetic metals Cr, Fe and Co too low in energy beside many of their compounds, so one that has been made can seem unstable, most of all where that element is among its competing phases.", "r²SCAN can give a metal moments that are too large, or that the real one lacks, and can choose the wrong order."], "caution": "Some of these results are doubtful; see the notes after them.", "structure": {"cell": {"a": 4.567, "c": 3.245}, "sites": [["Hf", "2e", 0, 0.5, 0.5], ["Mo", "1a", 0, 0, 0], ["Co", "1c", 0.5, 0.5, 0]], "relaxed_in": "r²SCAN", "starting_structure": "a calculated one from the Alexandria database"}, "values": {"sites": {"Hf": {"Vzz_1e21_V_per_m2": 7.53, "asymmetry": 0.0, "isotope": "177Hf", "quadrupole_coupling_size_MHz": 614, "highest_NQR_line_MHz": 132}, "Mo": {"Vzz_1e21_V_per_m2": -5.78, "asymmetry": 0.0, "isotope": "95Mo", "quadrupole_coupling_size_MHz": 3.07, "highest_NQR_line_MHz": 0.922}, "Co": {"Vzz_1e21_V_per_m2": 5.18, "asymmetry": 0.0, "Vzz_axis": "along c", "isotope": "59Co", "quadrupole_coupling_size_MHz": 52.6, "highest_NQR_line_MHz": 11.3}}}, "ground_state": {"method": "r²SCAN", "program": "dft", "energy_above_hull_meV_per_atom": 123, "magnetic_order": "antiferromagnetic"}, "notes_on_the_results": {"notes": ["By Löwdin's projections, Co's d orbitals hold 7.81 electrons, and dxy + dx²−y² − (dxz + dyz)/2 − dz² is +0.08, with z along the axis of Vzz. These counts move charge from anions to cations, so they compare only between sites with like neighbours, and to about 0.03 electron. A positive imbalance makes Vzz more positive, but uneven p orbitals, which aren't counted, often outweigh it.", "At Hf and Mo, a coarser mesh of k-points may change the gradient by up to a quarter, or by 0.04 × 10²¹ V/m² where it is small."]}, "run_times": {"this_property": ["r²SCAN single point with electric field gradients, 2 runs (8 atoms, spin-polarised): 38 s (1,300 k-points) and 88 s (2,754 k-points) on 16 vCPUs (Intel Xeon).", "r²SCAN single point (8 atoms, 1,584 k-points, spin-polarised): 68 s on 16 vCPUs (Intel Xeon).", "Together these used 52 vCPU-minutes."]}}